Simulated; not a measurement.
{"formula": "Ba(SCN)2", "space_group": "C2/c", "property": "refractive index and optical absorption", "method": {"name": "r²SCAN by independent particles, moved to HSE06's gap, without excitons, local fields, phonons or spin–orbit coupling", "program": "dft", "known_error": "In our tests on 54 crystals with direct gaps over 1.2 eV, it missed the refractive index measured below the gap by 3% on average, while Abbe numbers were about a quarter too high, and absorption near the edge was often only half the measured."}, "notes": ["Local fields, which are strong in a molecule or a molecular ion, would lower the index most along its bonds, and can halve the birefringence.", "Coordinates of k are in the reciprocal axes of the conventional cell.", "The remaining notes are on the crystal's structure and ground state.", "The gap in r²SCAN is typically 20 to 30% too narrow, by our tests."], "structure": {"cell": {"a": 10.443, "b": 6.86, "c": 8.541, "beta": 89.56}, "sites": [["Ba", "4e", 0, 0.1036, 0.25], ["C", "8f", 0.1204, 0.356, 0.6073], ["N", "8f", 0.0626, 0.2223, 0.5578], ["S", "8f", 0.2011, 0.4617, 0.1777]], "relaxed_in": "r²SCAN", "starting_structure": "a calculated one from the Materials Project"}, "values": {"refractive_index_at_long_wavelengths": 1.87, "electronic_permittivity": 3.51, "refractive_index_at_589_nm": 1.92, "refractive_index_at_589_nm_by_polarisation": {"at 32° from c": 1.65, "at 32° from a": 1.98, "along b": 2.11}, "birefringence_at_long_wavelengths": 0.413, "birefringence_at_589_nm": 0.46, "abbe_number": 24, "onset_of_direct_absorption_at_1_per_μm_eV": 5.19, "onset_above_band_gap_eV": 0.07, "onset_of_direct_absorption_at_10_per_μm_eV": 5.41, "direct_absorption_at_589_nm_per_μm": 0, "efficiency_of_an_ideal_solar_cell_0.5_μm_thick_by_direct_absorption_percent": 0.0}, "ground_state": {"method": "r²SCAN", "program": "dft", "energy_above_hull_meV_per_atom": 135, "magnetic_order": "none"}, "notes_on_the_results": {"notes": ["Every transition is moved up by 0.76 eV, which makes the least direct gap 5.14 eV, as in HSE06. That is also its band gap, to within 0.02 eV.", "The transition across r²SCAN's least direct gap, at a point near k = (1, 0, 0.33), is weak: its Kane energy 2|p|²/m is 0.12 eV, as a mean over polarisations. The first transition at that point whose mean Kane energy is 1 eV or more lies 0.51 eV higher.", "The polarisations' onsets lie close together: their spread, from where one reaches 1 per μm to where all do, is 0.06 eV.", "Up to 12 eV, the mean ε₂, smoothed, has a peak of 9.0 at 6.2 eV.", "The onsets share the error of HSE06's gap. In our tests on crystals other than halides to which it gave 4 to 6 eV, HSE06 missed 14 measured band gaps by 0.4 eV on average, nearly always too narrow, and 28 edges of absorption by as much, either way."]}, "run_times": {"this_property": ["HSE06 single point with band energies (14 atoms, 18 k-points, bands at 5 k-points): 16 s on 16 vCPUs (AMD EPYC).", "r²SCAN single point with independent-particle optics, 2 runs (14 atoms, 64 k-points): 20 s (1 k-point for the optics, 41 empty bands) and 8.4 min (68 empty bands) on 4 vCPUs.", "Together these used 39 vCPU-minutes."]}}